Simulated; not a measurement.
{"formula": "P4ON6", "space_group": "Pnnm", "property": "point defect", "of": {"defect": "N on O's site"}, "method": {"name": "r²SCAN supercell at one k-point, searched from several starting structures in PBEsol, relaxed in VASP, given its energies by single points in our DFT code, corrected for its size, and set against HSE06's band edges", "program": "VASP 6.6.1 for the supercells' structures, with our DFT code for their energies, our DFT code for the band edges and the permittivity, and pydefect 0.10.1 for the correction", "known_error": "This sort of defect wasn't checked systematically, but donors' levels deeper than 0.1 eV were 0.4 eV from measured ones on average, and anion vacancies' 0.6 eV; formation energies were 0.5 eV off for Schottky and Frenkel pairs, nearly all in halides, and a like calculation of neutral oxygen vacancies was 0.8 eV off. All those tests but the oxygen vacancies' had VASP's energies for the supercells, and not our DFT code's. The cells weren't relaxed again in our DFT code, which would usually change the energies only slightly. A capture's relaxation and emission peak are more sensitive to that."}, "notes": ["Charges from +3 to −1 were calculated, in a supercell of 88 atoms whose images lie 11.5 Å apart. There, at one mean-value k-point, away from Γ, VASP relaxed 16 defect structures with PBEsol, and then, with r²SCAN, the best at each charge that the defect held. A relaxation stops, often at its first step in the second functional, once it is predicted to gain under 4 meV more in the first or 8 meV in the second, and that gain is counted. One that runs out of steps may have up to 50 meV left. The size correction (after Kumagai and Oba) uses a static permittivity of 6.0 to 7.6 by axis.", "The remaining notes are on the crystal's structure and ground state.", "The gap in r²SCAN is typically 20 to 30% too narrow, by our tests."], "caution": "Some of these results are doubtful; see the notes after them.", "structure": {"cell": {"a": 6.115, "b": 6.859, "c": 6.839}, "sites": [["P", "4e", 0, 0, 0.1859], ["P", "4g", 0.2057, 0.36, 0], ["O", "2c", 0, 0.5, 0], ["N", "4g", 0.1021, 0.137, 0], ["N", "8h", 0.1754, 0.8795, 0.2986]], "relaxed_in": "r²SCAN", "starting_structure": "a calculated one from the Materials Project"}, "values": {"host_band_gap_eV": 6.02, "stable_charges": [1, 0, -1], "transition_levels": [{"charges": "+1/0", "above_valence_band_eV": null, "below_conduction_band_eV": null}, {"charges": "0/-1", "above_valence_band_eV": 1.52, "below_conduction_band_eV": 4.5}], "formation_energy_with_fermi_level_at_valence_band_top_eV": {"+1": null, "0": 1.73, "-1": 3.25}, "formation_energy_with_fermi_level_in_mid_gap_eV": 0.24, "growth_for_these_energies": {"chemical_potentials_from_elements_at_0_K_eV": {"N": -0.68, "O": -3.17}, "in_equilibrium_with": ["elemental P", "solid PON from the Materials Project"]}, "unpaired_electrons": {"+1": null, "0": 1, "-1": 0}, "capture_of_a_carrier": {"charge_before": 0, "captures": "electron", "zero_phonon_line_eV": 4.5, "relaxation_energy_eV": null, "mean_phonon_energy_meV": null, "huang_rhys_factor": null, "classical_barrier_to_nonradiative_capture_eV": null, "emission_peak_if_radiative_eV": null, "emission_width_at_300_K_eV": null}}, "ground_state": {"method": "r²SCAN", "program": "our DFT code", "energy_above_hull_meV_per_atom": 0, "magnetic_order": "none"}, "notes_on_the_results": {"notes": ["Aligned by the mean electrostatic potential, HSE06's valence-band top lies 0.65 eV below r²SCAN's, and its conduction-band bottom 0.26 eV above r²SCAN's, whose gap is 5.11 eV with the supercell's settings. Unless it is said below, a deep level stays put while those edges move, so its depth changes by that edge's shift.", "The formation energies and levels are from single points in our DFT code with r²SCAN, at the same k-point, on the structures that VASP relaxed: the perfect cell's and the defect's at charges of +3, +2, +1, 0 and −1. The elements' energies are our DFT code's too, as the chemical potentials are. The structures, the spins, the orbitals that decide which states count and the relaxation that follows a capture are VASP's. So are r²SCAN's own gap and band edges above, and the energy by which the perfect crystal traps a carrier, which therefore compares only roughly with the energies here.", "At a charge of −1, it has 2 P at 1.54 Å, where O had 2 P at 1.58 Å, and lies 0.3 Å off the site. At a charge of 0, with one unpaired electron and 43% of the atoms' spin on one N, it has 2 P at 1.58 Å, where O had 2 P at 1.58 Å. At a charge of +1, it has 2 P at 1.56 Å, where O had 2 P at 1.58 Å.", "By these energies the crystal can't form from N₂ and O₂ at 1000 K and 1 bar (−1.03 eV for N and −1.10 eV for O), so the growth that needs the least of those gases is taken, whether or not it is the best.", "At a charge of 0 the defect can capture an electron from the conduction-band bottom, which frees 4.50 eV. The energy that the atoms then give to phonons is too sensitive to the small forces that were left on the initial structure, so it isn't given, and nor is what follows from it. Any error in HSE06's gap passes into these energies. The electron is taken from its band's edge, though by this method it first traps itself in this crystal, by 1.32 eV, which would lower the zero-phonon line by as much.", "With the Fermi level less than 2.77 eV below the conduction-band bottom its energy is below zero, so it would form until it had pushed the Fermi level back.", "The level (+1/0) lies inside r²SCAN's own valence band, and would leave the gap if it moved with that edge to HSE06's. By this method, the last hole at a charge of +1 is bound hardly more deeply, if at all, than one that traps itself in the perfect crystal, which gains 0.50 eV with its self-interaction avoided. So it may belong or pass to the host, and that charge may not be stable. Only the nearest neighbours are listed, so longer bonds may be left out. HSE06 often makes so wide a gap too narrow, by a few tenths of an eV or, in the widest, by over 2 eV, so levels may lie further from one edge or both than is given, and one just inside the true gap may be missed. The edges' error also passes into the formation energies of charged states, and of those with a shallow or localised carrier.", "With two or more holes, this defect may have a lower structure than the search found, since the atoms around it can then bond or move in more ways than were tried. So the values that this is likeliest to change aren't given, and the others are for the structures that were found."]}, "run_times": {"this_property": ["Our DFT code, r²SCAN single point, 7 runs: from 8 s (22 atoms, 36 k-points) to 46 s (88 atoms, 1 k-point, spin-polarised) on 4 vCPUs, summing to 2.8 min.", "Our DFT code, HSE06 single point with band energies (22 atoms, 3×3×3 k-mesh, bands at 7 k-points): 84 s on 16 vCPUs (AMD EPYC).", "Our DFT code, r²SCAN single point with band energies (22 atoms, 90 k-points, bands at 4 k-points): 13 s on 4 vCPUs (AMD EPYC).", "Our DFT code, r²SCAN DFPT Γ-point phonons, permittivity and Born charges with their ground state (22 atoms, 36 k-points, further k-points of its own for the field's response): 30 s on 16 vCPUs (AMD EPYC).", "pydefect, finite-size charge corrections, 18 runs: 2 to 3 s each on 4 vCPUs (AMD EPYC), summing to 38 s.", "Its runs, timed or not, include those on the perfect crystal, and any on an element, but not those behind its hull of competing phases."]}}